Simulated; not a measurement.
{"formula": "RbK5As2", "space_group": "P3m1", "property": "spin–orbit splittings at the band edges", "method": {"name": "r²SCAN with spin–orbit coupling", "program": "dft", "known_error": "In our tests on 11 semiconductors with no atom heavier than tellurium, r²SCAN's split-off energies were typically 5% under the measured ones (in Carrier and Wei, arXiv:cond-mat/0403409), while its gaps are usually too narrow, and its spin splittings have had only one test against measurement (Sakano et al., arXiv:1205.3005)."}, "notes": ["The bands, and so the gap, were made self-consistent with spin–orbit coupling, with no atom moved."], "caution": "The crystal's structure or ground state is in some doubt; see the notes after the results.", "values": {"r²SCAN_gap_without_the_coupling_eV": 0.49, "r²SCAN_gap_with_the_coupling_eV": 0.46, "valence_top_at": "H", "conduction_bottom_at": "Γ", "valence_spin_splitting_meV": 54, "conduction_spin_splitting_meV": 0, "conduction_spin_splitting_coefficient_α_eV_Å": "under 0.05"}, "structure": {"cell": {"a": 5.772, "c": 10.313}, "sites": [["Rb", "1a", 0, 0, 0], ["K", "1a", 0, 0, 0.3353], ["K", "1b", "1/3", "2/3", 0.4963], ["K", "1b", "1/3", "2/3", 0.8331], ["K", "1c", "2/3", "1/3", 0.1723], ["K", "1c", "2/3", "1/3", 0.6585], ["As", "1a", 0, 0, 0.6612], ["As", "1b", "1/3", "2/3", 0.1691]], "relaxed_in": "r²SCAN+rVV10", "starting_structure": "a guess, made by putting other elements into another crystal's structure, and relaxing or resizing it with learned potentials"}, "ground_state": {"method": "r²SCAN+rVV10", "program": "dft", "energy_above_hull_meV_per_atom": 2, "magnetic_order": "none"}, "notes_on_the_results": {"notes": ["Without the coupling, the valence edge at M has three levels within 180 meV. With it, the second pair of levels there lies 81 meV lower than the first, and the third 220 meV lower. The closest fit to one threefold level has a split-off energy of 129 meV. That doesn't count as a value, since the fit misses one of the levels by 15 meV.", "Without the coupling, the conduction edge isn't a threefold level that lies clear of the other bands, so it gets no split-off energy.", "Spins at the valence edge: the band's two branches lie 54 meV apart, with their spins along [0 0 1]. The edge is a valley away from the k-points at which time reversal makes them meet, so it has no linear coefficient.", "Spins at the conduction edge: the band's two branches lie within 1 meV of each other. Near Γ they have no splitting that is linear in k, or one with a coefficient under 0.05 eV Å. The fit gives about 0.017, which is too small to be resolved here.", "The remaining notes are on the crystal's structure and ground state.", "In r²SCAN+rVV10, a gap as narrow as this crystal's is often half the real one, or less."]}, "run_times": {"this_property": ["r²SCAN single point, 2 runs (8 atoms): 13 s (36 k-points) and 27 s (196 k-points) on 4 vCPUs (Intel Xeon).", "r²SCAN single point with band energies, 2 runs (8 atoms, 108 k-points): 36 s (bands at 69 k-points) and 47 s (bands at 26 k-points) on 4 vCPUs (Intel Xeon).", "r²SCAN+SOC single point with band energies (8 atoms, 75 k-points, with a search for the band edges over many further k-points): 25 s on 16 vCPUs (Intel Xeon).", "Together these used 15 vCPU-minutes."]}}